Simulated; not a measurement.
{"formula": "Ca2Au4Al3Sn", "space_group": "P-4m2", "property": "plasma frequency and Fermi velocity", "method": {"name": "r²SCAN", "program": "The DFT code and BoltzTraP2 26.3.1", "known_error": "In our tests on 28 metals, its plasma frequencies missed the measured ones by 13% in the median and were mostly too high, most of all in the magnets Fe and FeSn, at 1.7 and 2.6 times the measured."}, "notes": ["BoltzTraP2 interpolated the bands from 654 irreducible k-points. The sums over the Fermi surface are at 300 K, without spin–orbit coupling. The plasma frequency is Drude's, unscreened. All electrons are taken to have one mean free path λ, which isn't calculated. Correlations that make electrons heavier are left out."], "values": {"plasma_frequency_eV": 5.13, "rms_fermi_velocity_1e5_m_per_s": 7.52, "resistivity_times_mean_free_path_1e-16_ohm_m2": 14.7, "lowest_plasma_frequency_eV": 3.48, "highest_plasma_frequency_eV": 5.78, "resistivity_times_mean_free_path_along_best_axis_1e-16_ohm_m2": 11.6, "resistivity_times_mean_free_path_along_worst_axis_1e-16_ohm_m2": 31.5}, "structure": {"cell": {"a": 4.393, "c": 10.874}, "sites": [["Ca", "2g", 0, 0.5, 0.2423], ["Au", "1a", 0, 0, 0], ["Au", "1b", 0.5, 0.5, 0], ["Au", "2g", 0, 0.5, 0.6497], ["Al", "1c", 0.5, 0.5, 0.5], ["Al", "2g", 0, 0.5, 0.878], ["Sn", "1d", 0, 0, 0.5]], "relaxed_in": "r²SCAN", "starting_structure": "a calculated one from the Alexandria database"}, "ground_state": {"method": "r²SCAN", "program": "dft", "energy_above_hull_meV_per_atom": 49, "magnetic_order": "none"}, "notes_on_the_results": {"notes": ["The plasma frequency is 5.78 eV in the ab plane and 3.48 along c, with a root mean square of 5.13. On their own k-mesh, these sums have 0.37 states per eV and atom at the Fermi level.", "The resistivity times λ is 11.6 × 10⁻¹⁶ Ω m² in the ab plane and 31.5 along c, with a harmonic mean of 14.7."]}, "run_times": {"this_property": ["r²SCAN single point with band energies (10 atoms, 256 k-points, bands at 50 k-points): 28 s on 4 vCPUs (AMD EPYC).", "r²SCAN single point with band energies, 6 runs (10 atoms, 256 k-points): from 13 s (bands at 105 k-points) to 41 s (bands at 320 k-points) on 16 vCPUs (AMD EPYC), summing to 2.8 min.", "BoltzTraP2, band interpolation and Boltzmann transport, 4 runs (10 atoms, 6 bands): from 10 s (50 irreducible k-points) to 15 s (654 irreducible k-points) on 4 vCPUs (AMD EPYC), summing to 46 s.", "Together these used 50 vCPU-minutes."]}}